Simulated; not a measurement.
{"formula": "Cu2IrIn", "space_group": "P4/mmm", "property": "electric field gradients and quadrupole couplings", "method": {"name": "r²SCAN", "program": "dft", "known_error": "These runs use's own PAW data, which differ from the ground state's."}, "notes": ["The gradients are for atoms at rest. Vzz is the tensor's principal value of largest size. A coupling is the size of eQVzz/h, for the isotope's tabulated quadrupole moment Q (Stone, IAEA, INDC(NDS)-0833, 2021).", "Spin–orbit coupling is left out, which can move the gradients at and beside Ir and In. In our tests it moved some heavy elements' by next to nothing, and Bi's in Bi₂Se₃ by over half."], "caution": "Some of these results are doubtful; see the notes after them.", "structure": {"cell": {"a": 3.846, "c": 3.864}, "sites": [["Cu", "2e", 0, 0.5, 0.5], ["Ir", "1a", 0, 0, 0], ["In", "1c", 0.5, 0.5, 0]], "relaxed_in": "r²SCAN", "starting_structure": "a calculated one from the Alexandria database"}, "values": {"sites": {"Cu": {"Vzz_1e21_V_per_m2": 5.25, "asymmetry": 0.59, "isotope": "63Cu", "quadrupole_coupling_size_MHz": 27.9, "highest_NQR_line_MHz": 14.8}, "Ir": {"Vzz_1e21_V_per_m2": -11.9, "asymmetry": 0.0, "Vzz_axis": "along c", "isotope": "191Ir", "quadrupole_coupling_size_MHz": 236, "highest_NQR_line_MHz": 118}, "In": {"Vzz_1e21_V_per_m2": 12.3, "asymmetry": 0.0, "isotope": "115In", "quadrupole_coupling_size_MHz": 230, "highest_NQR_line_MHz": 38.4}}}, "ground_state": {"method": "r²SCAN", "program": "dft", "energy_above_hull_meV_per_atom": 56, "magnetic_order": "none"}, "notes_on_the_results": {"notes": ["By Löwdin's projections in the DFT code, Ir's d orbitals hold 8.35 electrons, and dxy + dx²−y² − (dxz + dyz)/2 − dz² is −0.10, with z along the axis of Vzz. These counts move charge from anions to cations, so they compare only between sites with like neighbours, and to about 0.03 electron. A positive imbalance makes Vzz more positive, but uneven p orbitals, which aren't counted, often outweigh it.", "The gradient at Ir is less sure than the known error says.", "At Cu and In, a coarser mesh of k-points may change the gradient by up to a quarter, or by 0.04 × 10²¹ V/m² where it is small."]}, "run_times": {"this_property": ["r²SCAN single point with electric field gradients (4 atoms, 17,640 k-points): 2.3 min on 4 vCPUs (Intel Xeon).", "r²SCAN single point with electric field gradients on a coarser k-mesh as a check (4 atoms, 6,750 k-points): 39 s on 4 vCPUs (Intel Xeon).", "r²SCAN single point (4 atoms, 3,456 k-points): 24 s on 4 vCPUs (AMD EPYC).", "Together these used 13 vCPU-minutes."]}}